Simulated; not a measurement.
{"formula": "Ag2Nb2(P2O7)3", "space_group": "P6_3/m", "property": "band gap under pressure", "method": {"name": "r²SCAN, from cells of slightly less and more volume with the shape and atoms relaxed, at 0 K", "program": "dft", "known_error": "In our tests of r²SCAN on nine mostly stiff crystals without moments, the gap's dE/d ln V was on average 1.0 eV from the measured one and its dE/dP 7 meV per GPa, though a soft crystal's error per GPa can be many times that."}, "notes": ["The remaining notes are on the crystal's structure and ground state.", "r²SCAN puts Cu's and Ag's filled d levels too high, so such a compound's gap is typically 0.8 to 1.5 eV too narrow, and can close."], "caution": "Some of these results are doubtful; see the notes after them.", "structure": {"cell": {"a": 9.076, "c": 12.809}, "sites": [["Ag", "2a", 0, 0, 0.25], ["Ag", "2b", 0, 0, 0], ["Nb", "4f", "1/3", "2/3", 0.0213], ["P", "12i", 0.0201, 0.3653, 0.635], ["O", "6h", 0.4438, 0.3963, 0.25], ["O", "12i", 0.059, 0.2263, 0.6276], ["O", "12i", 0.1378, 0.5222, 0.5689], ["O", "12i", 0.1665, 0.6876, 0.1085]], "relaxed_in": "r²SCAN", "starting_structure": "a guess, made by putting other elements into another crystal's structure, and relaxing or resizing it with learned potentials"}, "values": {"gap_slope_with_pressure_meV_per_GPa": 2.7, "gap_slope_with_log_volume_eV": -0.07, "least_direct_gap_slope_with_log_volume_eV": -0.06, "hydrostatic_bulk_modulus_GPa": 27.7}, "ground_state": {"method": "r²SCAN", "program": "dft", "energy_above_hull_meV_per_atom": 0, "band_gap_eV": 1.39, "magnetic_order": "none"}, "notes_on_the_results": {"notes": ["With 2% less and more volume (steps of 0.02 in ln V), and the shape and atoms relaxed, the pressure changes by +0.57 and −0.54 GPa, which is a bulk modulus of 27.7 GPa. Each 1% of volume changes a by 0.42% and c by 0.15%.", "The r²SCAN gap changes by +2 meV when squeezed and by −1 meV when stretched, so dE/d ln V is −0.07 eV and dE/dP is 2.7 meV per GPa.", "The gap stays direct, so the least direct gap has nearly the same slope.", "A slope of under 1 eV in the volume is within the method's error, so even its sign is unsure."]}, "run_times": {"this_property": ["r²SCAN relaxation in a fixed cell, 5 runs (62 atoms, 48 k-points): from 28 s (4 steps) to 1.7 min (8 steps) on 16 vCPUs (Intel Xeon), summing to 4.6 min.", "r²SCAN single point with band energies, 3 runs (62 atoms, 18 k-points, bands at 28 k-points): 24 to 42 s each on 16 vCPUs (Intel Xeon), summing to 97 s.", "Together these used 99 vCPU-minutes."]}}